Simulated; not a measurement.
{"formula": "KIr2F11", "space_group": "I4/mcm", "property": "magnetic ground state among collinear orders", "method": {"name": "r²SCAN", "program": "dft", "known_error": "On insulators without a U in our tests, it told rightly whether a magnet has a net moment or is an antiferromagnet in 124 of 135, missed measured ordered moments by 0.4 μB on average, and gave an order to 9 of 22 that really have none. Its competing phases and elements may have used any of our builds. Put on one zero, their energies agreed within 0.13 meV per atom in nine of ten, but about one magnetic run in fifty ended in another state."}, "notes": ["The moments are spins alone, and a site's is that within a sphere whose radius is about 0.4 of its atom's shortest bond. That holds only a third to three quarters of a 4d or 5d ion's spin.", "A label such as F1 counts that element's sites, in the structure's order.", "The values with spin–orbit coupling rest on a further run, with no atom moved and the spins started along c. All the others leave it out.", "The ground state's two gaps alone don't show whether spin–orbit coupling has inverted the bands.", "With spin–orbit coupling a gap in r²SCAN is usually too narrow, unless the bands are inverted, so it needn't be nearer the real one than the gap without.", "The magnetic orders were compared without spin–orbit coupling, which is strong on Ir, and can change which is lowest."], "caution": "Some of these results are doubtful; see the notes after them.", "structure": {"cell": {"a": 9.303, "c": 11.044}, "sites": [["K", "4a", 0, 0, 0.25], ["Ir", "8h", 0.1508, 0.6508, 0], ["F", "4d", 0, 0.5, 0], ["F", "8h", 0.2914, 0.7914, 0], ["F", "32m", 0.0515, 0.2473, 0.3795]], "relaxed_in": "r²SCAN", "starting_structure": "a calculated one from the Alexandria database"}, "values": {"magnetic_order": "antiferromagnetic", "kind_of_order_is_decided_in_this_method": false, "net_moment_μB_per_formula_unit": 0.0, "site_moments_μB": {"Ir": [0.86, -0.86], "F1": [0.12, -0.12], "F2": [0.09, -0.09], "F3": [0.12, -0.12]}, "with_spin_orbit": {"sizes_of_spin_moments_μB": {"Ir": 0.74}}, "without_it_on_the_same_k_points": {"sizes_of_spin_moments_μB": {"Ir": 0.87}}, "list_of_orders": [{"order": "spins opposed in none of the Ir–Ir pairs at 3.97 Å, none at 5.00 Å and all at 6.11 Å", "energy_meV_per_magnetic_atom": -0.5}, {"order": "the ground state's order (spins opposed in none of the Ir–Ir pairs at 3.97 Å, all at 5.00 Å and none at 6.11 Å)", "energy_meV_per_magnetic_atom": -0.3}, {"order": "parallel spins", "energy_meV_per_magnetic_atom": 0}, {"order": "spins opposed in none of the Ir–Ir pairs at 3.97 Å, all at 5.00 Å and all at 6.11 Å", "energy_meV_per_magnetic_atom": 0.0}, {"order": "spins opposed in all of the Ir–Ir pairs at 3.97 Å, half at 5.00 Å and half at 6.11 Å", "energy_meV_per_magnetic_atom": 50}]}, "ground_state": {"method": "r²SCAN", "program": "dft", "energy_above_hull_meV_per_atom": 17}, "notes_on_the_results": {"notes": ["By their coarse meshes of k-points, the list's energies can be several meV off.", "The crystal's relaxation began in space group Ibam with 28 atoms in the primitive cell, and ended within 0.03 Å of the higher symmetry of space group I4/mcm.", "The magnetic order is undecided, since the lowest states are too close to rank with confidence. One of them has a net moment of 4.0 μB per formula unit, and the values are for another. Spins are parallel out to 3.97 Å, and opposed in all of the Ir–Ir pairs at 5.00 Å and in none at 6.11 Å. The spins form alternating (111) layers, 1.4 Å apart. The pairs that F bridges at over 140° are Ir–F–Ir at 3.97 Å (180°), all parallel.", "This is the lowest state found from 11 collinear starts. The list's distances and energies, per Ir, are from rougher runs with fewer k-points, on the structure relaxed from parallel spins. With the two compared states relaxed and with the full k-points, this state lies 0.3 meV per Ir below parallel spins. The order that is lowest in the list has no final run to set against this one, so the pattern of the opposed spins is in doubt. The gap depends on the order: in r²SCAN and on the same k-points, another state, with a net moment of 4.0 μB per formula unit, has a gap that is 0.17 eV narrower. The list leaves out further states, from +0.1 up.", "Without a U, the gap in r²SCAN of a compound with moments on an open d shell can be several times too narrow.", "By the formula's charges, its Ir has four 5d electrons, and in an octahedron spin–orbit coupling usually leaves such an ion with no moment (J = 0). So the real crystal may well have no moments on Ir, and no order of them. In our tests K₂OsBr₆ and Ba₂YIrO₆ kept their moments even with the coupling, though both are really non-magnetic (Warzanowski et al., doi:10.1103/PhysRevB.108.125120, 2023; and Hammerath et al., arXiv:1707.06027, 2017)."]}}